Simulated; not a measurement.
{"formula": "BaBPO5", "space_group": "P3_221", "property": "point defect", "of": {"defect": "interstitial H"}, "method": {"name": "r²SCAN supercell at one k-point, searched from several starting structures in PBEsol, corrected for its size, and set against HSE06's band edges", "program": "VASP 6.6.1, with our DFT code for the band edges and the permittivity, and pydefect 0.10.1 for the correction", "known_error": "Hydrogen's levels were 0.07 eV from measured ones on average in eight semiconductors, though in wide gaps it came out deep where a shallow state is also seen; formation energies were 0.5 eV off for Schottky and Frenkel pairs, nearly all in halides, and a like calculation of neutral oxygen vacancies was 0.8 eV off."}, "notes": ["Charges from +1 to −1 were calculated, in a supercell of 72 atoms whose images lie 10.0 Å apart. There, at one mean-value k-point, away from Γ, VASP relaxed eleven defect structures with PBEsol, and then, with r²SCAN, the best at each charge that the defect held. A relaxation stops, often at its first step in the second functional, once it is predicted to gain under 4 meV more in the first or 8 meV in the second, and that gain is counted. One that runs out of steps may have up to 50 meV left. The size correction (after Kumagai and Oba) uses a static permittivity of 7.8.", "Only its likeliest places were calculated, so a lower one may have been missed. Only the nearest neighbours are listed, so longer bonds may be left out. HSE06 often makes so wide a gap too narrow, by a few tenths of an eV or, in the widest, by over 2 eV, so levels may lie further from one edge or both than is given, and one just inside the true gap may be missed. The edges' error also passes into the formation energies of charged states, and of those with a shallow or localised carrier.", "The remaining notes are on the crystal's structure and ground state.", "The gap in r²SCAN is typically 20 to 30% too narrow, by our tests."], "structure": {"cell": {"a": 7.136, "c": 6.996}, "sites": [["Ba", "3a", 0.3939, 0, "2/3"], ["B", "3a", 0.9069, 0, "2/3"], ["P", "3b", 0.3891, 0, "1/6"], ["O", "3b", 0.9596, 0, "1/6"], ["O", "6c", 0.1391, 0.3216, 0.9633], ["O", "6c", 0.1433, 0.5702, 0.7006]], "relaxed_in": "r²SCAN", "starting_structure": "a measured one from the Crystallography Open Database"}, "values": {"host_band_gap_eV": 7.53, "stable_charges": [1, -1], "transition_levels": [{"charges": "+1/-1", "above_valence_band_eV": 4.03, "below_conduction_band_eV": 3.5}], "formation_energy_with_fermi_level_at_valence_band_top_eV": {"+1": -1.76, "-1": 6.3}, "formation_energy_with_fermi_level_in_mid_gap_eV": 2.01, "growth_for_these_energies": {"favours_the_defect": "most", "chemical_potentials_from_elements_at_0_K_eV": {"H": -0.71}, "in_equilibrium_with": ["H₂ gas at 1000 K and 1 bar"]}}, "ground_state": {"method": "r²SCAN", "program": "our DFT code", "energy_above_hull_meV_per_atom": 0, "magnetic_order": "none"}, "notes_on_the_results": {"notes": ["Aligned by the mean electrostatic potential, HSE06's valence-band top lies 0.85 eV below r²SCAN's, and its conduction-band bottom 0.31 eV above r²SCAN's, whose gap is 6.37 eV with the supercell's settings. Unless it is said below, a deep level stays put while those edges move, so its depth changes by that edge's shift.", "The level (+1/−1) takes more than one electron at once (negative U), and there the charge 0 lies 1.87 eV higher.", "At a charge of +1, it has 2 O at 1.17 to 1.25 Å. At a charge of −1, it has 1 B at 1.22 Å, and one B atom has moved 1.0 Å towards it.", "With the Fermi level at the valence-band top, the formation energy is 4.14 eV at a charge of 0. By these runs that charge is never stable.", "H₂ is taken as no richer than at 1000 K and 1 bar, and all else is at 0 K. Steam and hydrogen's other gaseous compounds are counted only as solids at 0 K, so in a crystal that hydrogen reduces easily the true formation energy is higher. With the Fermi level less than 1.76 eV above the valence-band top, or less than 1.23 eV below the conduction-band bottom, its energy is below zero, so it would form until it had pushed the Fermi level back."]}, "run_times": {"this_property": ["Our DFT code, r²SCAN single point (24 atoms, 48 k-points): 18 s on 4 vCPUs (Intel Xeon Platinum 8375C).", "Our DFT code, HSE06 single point (24 atoms, 18 k-points): 37 s on 16 vCPUs (AMD EPYC).", "Our DFT code, r²SCAN single point with band energies (24 atoms, 80 k-points, bands at 4 k-points): 21 s on 4 vCPUs (Intel Xeon 6975P-C).", "Our DFT code, r²SCAN DFPT Γ-point phonons, permittivity and Born charges with their ground state (24 atoms, 48 k-points, further k-points of its own for the field's response): 55 s on 16 vCPUs (AMD EPYC).", "pydefect, finite-size charge corrections, 11 runs: 2 to 3 s each on 4 vCPUs, summing to 25 s.", "Its runs, timed or not, include those on the perfect crystal, and any on an element, but not those behind its hull of competing phases."]}}